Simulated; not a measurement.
{"formula": "Tb3Ag3Ga8", "space_group": "Immm", "property": "optical response and colour of a metal", "method": {"name": "r²SCAN", "program": "our DFT code", "known_error": "In our tests on 21 metals, its reflectance near 633 nm missed the measured one by 4 percentage points in the median, but by 19 to 28 in copper, TiN and AuAl₂, and in an earlier test by 38 in VN."}, "notes": ["The spectrum is that of independent particles, without local fields or spin–orbit coupling. The free electrons' damping isn't calculated, but taken as 0.1 eV. The transitions between bands are smeared by 0.1 eV, and their lifetimes, which would smooth peaks and dips, are left out.", "A reflectance is a flat surface's at normal incidence, and the colour is that of its mirror reflection in daylight. They and ε are means over polarisations. The film is free-standing and has that mean ε, and the sunlight is AM1.5G. The sphere is far smaller than the wavelength, and a value for a range is a mean over photon energy.", "r²SCAN puts the filled d bands of Ag too high, so any transitions from them begin too low, in a true metal by some tenths of an eV. The 4f electrons of Tb are held in the core, so every transition from or to them is missing.", "The lowest plasmon is taken as the first energy at which ε₁ rises through zero with an ε₂ under 2, or under 5 if that zero is sharp. The strongest peak of energy loss can lie far higher. Over 8 eV ε₁ often grazes zero, so the plasmon can be many eV wide, and another zero could have counted. Its energy hasn't been tested against measurement.", "The remaining notes are on the crystal's structure and ground state.", "Tb is calculated as trivalent, with its 4f electrons held in the core, so their moment and levels are left out. Its PAW file is pslibrary's, regenerated with an added f projector that was set by agreement with VASP."], "structure": {"cell": {"a": 4.284, "b": 9.491, "c": 12.932}, "sites": [["Tb", "2a", 0, 0, 0], ["Tb", "4i", 0, 0, 0.3012], ["Ag", "2d", 0.5, 0, 0.5], ["Ag", "4h", 0, 0.1974, 0.5], ["Ga", "8l", 0, 0.2806, 0.1432], ["Ga", "8l", 0, 0.369, 0.3407]], "relaxed_in": "r²SCAN", "starting_structure": "a calculated one from the Materials Project"}, "values": {"unscreened_plasma_energy_of_free_electrons_eV": 3.01, "least_unscreened_plasma_energy_over_polarisations_eV": 2.36, "polarisation_of_plasmon_and_onset": "along a", "lowest_plasmon_eV": 13.73, "interband_onset_eV": null, "reflectance_percent": {"450 nm": 59, "550 nm": 59, "633 nm": 61, "650 nm": 61}, "permittivity_at_633_nm": {"ε1": 1.1, "ε2": 34}, "interband_ε2": {"0.5 eV": 51, "0.75 eV": 40, "1 eV": 36, "1.25 eV": 36, "1.5 eV": 33, "2 eV": 33, "3 eV": 21, "5 eV": 6.5}, "colour_CIELAB": {"L*": 82, "a*": 1, "b*": 0, "C*": 1}, "sunlight_absorbed_by_an_opaque_piece_percent": 40, "daylight_through_a_10_nm_film_percent": 15, "width_of_hyperbolic_range_eV": 0.0, "absorption_of_a_small_sphere_in_water_um2_per_um3": {"400 to 700 nm": 10, "700 to 1350 nm": 3.6}, "mean_interband_ε2_from_800_to_2500_nm": 38}, "ground_state": {"method": "r²SCAN", "program": "our DFT code", "energy_above_hull_meV_per_atom": 0, "magnetic_order_without_4f_moments": "none"}, "notes_on_the_results": {"notes": ["The free electrons' plasma energy is 3.01 eV (3.4 along a, 2.4 along b and 3.2 along c). The plasmon is given for light polarised along a, where the crystal conducts best. That polarisation's ε₁ first rises through zero at 0.91 eV, but with an ε₂ of 34 that is too damped to count as a plasmon. The lowest zero that is sharp, or has little loss, is the plasmon at 13.73 eV.", "For light polarised along a, the ε₂ of the transitions between bands is already over 1 at 0.3 eV, the lowest energy that is looked at, so no onset is given. A clear window, in which it stays under 1 just above the plasmon, is looked for only where the plasmon lies under 5 eV.", "At 633 nm, by axis, ε is 3.9 + 36i along a, −1.7 + 33i along b and 1.1 + 32i along c.", "The absorption of a small sphere of it in water has no strong, clear peak between 0.5 and 5 eV, but rises to 80 μm² per μm³ by 5 eV. The sphere's plasmon needs ε₁ near −3.5 and a small ε₂.", "From 0.3 eV, the lowest energy that is looked at, to 0.90 eV, ε₁ is negative for one polarisation and positive for another, and that is the widest of several such stretches. But to count as hyperbolic it has to be larger in size than ε₂ in both, and no such range is 0.05 eV wide. Within that stretch it comes nearest at 0.59 eV, where ε is −14 + 53i along a, 11 + 46i along b and 12 + 44i along c."]}, "run_times": {"this_property": ["Our DFT code, r²SCAN single point with independent-particle optics (14 atoms, 288 k-points, 92 empty bands): 18 min on 16 vCPUs (AMD EPYC)."]}}